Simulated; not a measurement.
{"formula": "Sc2Au2Bi", "space_group": "P4/mbm", "property": "relaxed structure and formation energy", "method": {"name": "r²SCAN", "program": "dft", "known_error": "On compounds other than oxides and halides in our tests, it missed measured formation enthalpies by 0.06 eV per atom and volumes by 1.6% on average. Its competing phases and elements may have used any of our builds. Put on one zero, their energies agreed within 0.13 meV per atom in nine of ten, but about one magnetic run in fifty ended in another state."}, "notes": ["A learned potential took the relaxation's first steps, and DFT finished it. No distortion of lower symmetry was looked for, except any that an order of spins or orbitals brings, so the crystal may be unstable against one.", "The values with spin–orbit coupling rest on a further run, with no atom moved. All the others leave it out.", "The hull is built from a list of measured and predicted phases of these elements, in the same method. Most of those were relaxed by a learned potential and then loosely by DFT, which in a few left the potential's cell as it was.", "In our tests the cohesive energies of 22 transition metals missed by 0.4 eV per atom on average, and a compound carries its elements' errors in proportion.", "Without spin–orbit coupling, which lowers free atoms of Tl, Pb, Bi and Po, the cohesive energy is too high.", "The states at the Fermi level are averaged over about 0.1 eV.", "The formation energy is relative to hcp Sc (ferromagnetic in r²SCAN, unlike the real metal; the moments lower that metal by about 40 meV per Sc atom), fcc Au and rhombohedral Bi.", "Our list of phases has no other structure of this formula, so none was compared."], "structure": {"cell": {"a": 7.897, "c": 3.439}, "sites": [["Sc", "4g", 0.1634, 0.6634, 0], ["Au", "4h", 0.372, 0.872, 0.5], ["Bi", "2b", 0, 0, 0.5]], "relaxed_in": "r²SCAN", "before_relaxation": {"source": "a calculated one from the Alexandria database", "space_group": "P4/mbm", "cell": {"a": 7.904, "c": 3.516}, "sites": [["Sc", "4g", 0.1629, 0.6629, 0], ["Au", "4h", 0.3716, 0.8716, 0.5], ["Bi", "2b", 0, 0, 0.5]]}}, "values": {"formation_energy_eV_per_atom": -0.707, "energy_above_hull_meV_per_atom": 157, "cohesive_energy_eV_per_atom": 4.14, "band_gap_eV": 0.0, "states_at_fermi_level_per_eV_per_atom": 0.57, "unenhanced_sommerfeld_coefficient_mJ_per_K2_per_mol_of_atoms": 1.34, "density_g_per_cm3": 10.73, "volume_Å3_per_atom": 21.45, "magnetic_order": "none", "formation_energy_with_spin_orbit_eV_per_atom": -0.708, "band_gap_with_spin_orbit_eV": 0.0, "states_at_fermi_level_with_spin_orbit_per_eV_per_atom": 0.59, "dimensions_of_bonding": 3, "is_polar": false, "nearest_neighbours_Å": {"Au–Au": 2.86, "Sc–Au": 2.89, "Au–Bi": 3.11}, "neighbours": {"Sc": "6 Au (4 at 2.89 and 2 at 2.90 Å), 4 Bi at 3.42 Å and 3 Sc (2 at 3.44 and 1 at 3.65 Å)", "Au": "1 Au at 2.86 Å, 6 Sc (4 at 2.89 and 2 at 2.90 Å) and 2 Bi at 3.11 Å", "Bi": "4 Au at 3.11 Å, 8 Sc at 3.42 Å and 2 Bi at 3.44 Å"}, "lowest_mixture_of_other_formulas": [{"formula": "ScAu2", "space_group": "I4/mmm", "share_of_atoms": 0.6, "formation_energy_eV_per_atom": -0.874, "structure_is_from": "the Materials Project"}, {"formula": "ScBi", "space_group": "P6_3/mmc", "share_of_atoms": 0.4, "formation_energy_eV_per_atom": -0.85, "structure_is_from": "our own calculations"}], "energy_above_that_mixture_meV_per_atom": 157}, "notes_on_the_results": {"notes": ["No lower state came from starting with parallel or opposed spins."]}, "run_times": {"relaxation_and_ground_state": ["The learned potential PET-MAD, first guess at the structure, which DFT may not use (10 atoms): 15 s on 4 vCPUs (AMD EPYC).", "r²SCAN single point, 9 runs (10 atoms): from 10 s (63 k-points, spin-polarised) to 44 s (160 k-points, spin-polarised, light settings) on 4 vCPUs (Intel Xeon), summing to 3.3 min.", "r²SCAN single point, 3 runs (20 atoms, 96 k-points, spin-polarised, light settings): 15 to 16 s each on 16 vCPUs (Intel Xeon), summing to 47 s.", "r²SCAN relaxation, 2 runs (10 atoms): 8 s (192 k-points, 5 steps) and 26 s (400 k-points, 8 steps) on 16 vCPUs (Intel Xeon).", "r²SCAN single point with band energies (10 atoms, 216 k-points, bands at 128 k-points): 18 s on 16 vCPUs (Intel Xeon).", "r²SCAN single point with density of states (10 atoms, 108 k-points, 864-point k-mesh for the density of states): 29 s on 4 vCPUs (Intel Xeon).", "r²SCAN+SOC single point with density of states (10 atoms, 108 k-points, 864-point k-mesh for the density of states): 38 s on 16 vCPUs (Intel Xeon).", "Together these used 53 vCPU-minutes."]}}